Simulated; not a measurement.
{"formula": "NbCoRuPt", "space_group": "Pmmm", "property": "surface energy and work function", "of": {"face": "(1 0 0)", "terminations": ["CoRu, with NbPt at 1.92 Å beneath it as cut", "NbPt, with CoRu at 1.92 Å beneath it as cut"]}, "method": {"name": "r²SCAN on a slab", "program": "dft", "known_error": "In our r²SCAN tests on four faces of Fe and Ni, work functions were 0.25 to 1.0 eV too low, and Fe's mean surface energy matched measurement; other magnets' are untested."}, "notes": ["The slab was started in the crystal's magnetic order, and no other was tried at the face.", "The surface stress is rough: in our test on one face of a metal, it went from 0.8 to 1.9 N/m with the mesh and the thickness.", "The moments are sizes, for each element's outermost atoms, however deep those lie. Each is within a sphere whose radius is about 0.4 of its atom's shortest bond, so a change in that bond at the face changes the value by that alone.", "The cut breaks 13.5 Co–Pt (2.68 Å), 13.5 Nb–Co (2.76 Å), 13.5 Nb–Ru (2.68 Å) and 13.5 Ru–Pt (2.76 Å) bonds per nm², for the two new faces together.", "The slab's two sides differ, so its energy and stress are their means, and any pair of numbers is in the order of the terminations.", "The slab is bare and stoichiometric. A learned potential (PET-OMat) chose its cut and starting positions, from which r²SCAN relaxed it, with its middle held. A reconstruction may have been missed, and no other thickness was tried.", "The values leave out spin–orbit coupling.", "The remaining notes are on the crystal's structure and ground state.", "r²SCAN puts the magnetic metals Cr, Fe and Co too low in energy beside many of their compounds, so one that has been made can seem unstable, most of all where that element is among its competing phases.", "r²SCAN can give a metal moments that are too large, or that the real one lacks, and can choose the wrong order."], "structure": {"cell": {"a": 3.833, "b": 3.743, "c": 3.966}, "sites": [["Nb", "1a", 0, 0, 0], ["Co", "1d", 0.5, 0, 0.5], ["Ru", "1f", 0.5, 0.5, 0], ["Pt", "1g", 0, 0.5, 0.5]], "relaxed_in": "r²SCAN", "starting_structure": "a calculated one from the Alexandria database", "slab": {"atoms": 24, "thickness_A": 11.5, "surface_cell": {"a": 3.74, "b": 7.93, "gamma": 90.0}}}, "values": {"mean_surface_energy_J_per_m2": 2.76, "work_function_eV": [4.35, 4.78], "mean_tensile_surface_stress_averaged_over_directions_N_per_m": 2.8, "outer_atoms_move_out_from_slab_middle_A": [{"Co": -0.02, "Ru": -0.02}, {"Nb": -0.09, "Pt": -0.05}], "moment_within_spheres_of_topmost_atoms_μB": [{"Co": 1.97}, {"Co": 1.57}], "their_moment_within_spheres_in_the_crystal_μB": [{"Co": 1.63}, {"Co": 1.63}]}, "ground_state": {"method": "r²SCAN", "program": "dft", "energy_above_hull_meV_per_atom": 45, "magnetic_order": "antiferromagnetic"}, "run_times": {"this_property": ["The learned potential PET-OMat, first guess at the structure, which DFT may not use (8 atoms): 9 s on 4 vCPUs (AMD EPYC).", "The learned potential PET-OMat, screening and relaxations of candidate slabs, 3 runs (at most 96 atoms): from 18 s (1 face) to 79 s (12 faces) on 16 vCPUs, summing to 1.9 min.", "r²SCAN relaxation in a fixed cell, 3 runs (spin-polarised, cell with vacuum): from 86 s (24 atoms, 50 k-points, 4 steps) to 92 s (40 atoms, 28 k-points, 5 steps) on 16 vCPUs, summing to 4.5 min.", "r²SCAN single point, 6 runs (spin-polarised): from 46 s (24 atoms, 105 k-points, cell with vacuum) to 4.5 min (24 atoms, 120 k-points, cell with vacuum) on 16 vCPUs, summing to 12 min.", "Together these used 4.8 vCPU-hours.", "These runs were for 3 cuts of its faces together."]}}